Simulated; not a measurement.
{"formula": "Hf2TiS4", "space_group": "C2/m", "property": "electric field gradients and quadrupole couplings", "method": {"name": "r²SCAN", "program": "dft", "known_error": "In our tests on 74 crystals, none a known magnet or with a U, 83 quadrupole couplings lay typically 10% from the measured ones, but small ones can be far off, and in four salts with nearly degenerate d orbitals Fe's Mössbauer splittings were mostly 1.6 to 3 times too large."}, "notes": ["The gradients are for atoms at rest. Vzz is the tensor's principal value of largest size. A coupling is the size of eQVzz/h, for the isotope's tabulated quadrupole moment Q (Stone, IAEA, INDC(NDS)-0833, 2021). A site's number counts its element's sites in the structure's order.", "Spin–orbit coupling is left out, which can move the gradients at and beside Hf. In our tests it moved some heavy elements' by next to nothing, and Bi's in Bi₂Se₃ by over half.", "The gradients are those of the magnetic state, whose order, uneven filling of the orbitals or slight distortion can give a site a gradient or an asymmetry that the structure's symmetry forbids. Where it makes a site's atoms differ, the largest is given. An NQR line leaves out the hyperfine field of that order, which would split it.", "The remaining notes are on the crystal's structure and ground state.", "Without a U, r²SCAN can turn an insulating sulfide or selenide with moments into a metal, as r²SCAN did GaV₄S₈ in our tests, though most such metals had no gap in HSE06 either.", "r²SCAN can give a metal moments that are too large, or that the real one lacks, and can choose the wrong order."], "caution": "Some of these results are doubtful; see the notes after them.", "structure": {"cell": {"a": 13.765, "b": 3.487, "c": 6.192, "beta": 116.9}, "sites": [["Hf", "4i", 0.2561, 0, 0.2439], ["Ti", "2a", 0, 0, 0], ["S", "4i", 0.1195, 0, 0.7947], ["S", "4i", 0.3739, 0, 0.7115]], "relaxed_in": "r²SCAN", "starting_structure": "a calculated one from the Alexandria database"}, "values": {"sites": {"Hf": {"Vzz_1e21_V_per_m2": -12.0, "asymmetry": 0.09, "isotope": "177Hf", "quadrupole_coupling_size_MHz": 977, "highest_NQR_line_MHz": 209}, "Ti": {"Vzz_1e21_V_per_m2": -2.76, "asymmetry": 0.8, "Vzz_axis": "along a", "isotope": "49Ti", "quadrupole_coupling_size_MHz": 16.5, "highest_NQR_line_MHz": 3.29}, "S1": {"Vzz_1e21_V_per_m2": -1.86, "asymmetry": 0.23, "isotope": "33S", "quadrupole_coupling_size_MHz": 3.11, "highest_NQR_line_MHz": 1.57}, "S2": {"Vzz_1e21_V_per_m2": -2.27, "asymmetry": 0.71, "isotope": "33S", "quadrupole_coupling_size_MHz": 3.81, "highest_NQR_line_MHz": 2.06}}}, "ground_state": {"method": "r²SCAN", "program": "dft", "energy_above_hull_meV_per_atom": 55, "magnetic_order": "antiferromagnetic"}, "notes_on_the_results": {"notes": ["At Hf, S1 and S2, a coarser mesh of k-points may change the gradient by up to a quarter, or by 0.04 × 10²¹ V/m² where it is small.", "Where the asymmetry is near 1, Vzz's sign and axis say little."]}, "run_times": {"this_property": ["r²SCAN single point with electric field gradients, 2 runs (14 atoms, spin-polarised): 38 s (400 k-points) and 2.0 min (756 k-points) on 16 vCPUs (AMD EPYC)."]}}